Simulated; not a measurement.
{"formula": "C10H12Br4N2Pb", "space_group": "C2/m", "property": "Bader charges", "method": {"name": "r²SCAN+rVV10, with Bader's analysis of the density", "program": "our DFT code", "known_error": "In our tests on over 100 crystals, our DFT code's and VASP's mean charges of an element differed by 0.01 e in the median, and by about 0.3 e at most, in perchlorates, where our DFT code's match a calculation with all the electrons."}, "notes": ["Sites are numbered by element in the order of the structure's list, and are given only where an element's atoms differ by 0.05 e or more.", "A Bader charge is not an oxidation state: in a salt it's usually smaller, and in an alloy it also counts how the atoms share the space.", "Our own script averages the atoms' charges, and gives any maximum of the density on a bond between two like atoms of a non-metal or metalloid to those atoms.", "The values leave out spin–orbit coupling."], "caution": "The crystal's structure or ground state is in some doubt; see the notes after the results.", "structure": {"cell": {"a": 9.33, "b": 27.819, "c": 6.011, "beta": 102.79}, "sites": [["N", "8j", 0.0896, 0.1531, 0.3546], ["H", "8j", 0.0021, 0.0443, 0.26], ["H", "8j", 0.0737, 0.316, 0.3543], ["H", "8j", 0.1644, 0.0457, 0.4781], ["H", "8j", 0.1564, 0.2395, 0.2111], ["H", "8j", 0.1566, 0.153, 0.2351], ["H", "8j", 0.164, 0.0729, 0.2112], ["Pb", "4g", 0, 0.4212, 0], ["C", "8j", 0.0428, 0.282, 0.4172], ["C", "8j", 0.0479, 0.1112, 0.4222], ["C", "8j", 0.0459, 0.1965, 0.4206], ["C", "8j", 0.0886, 0.2398, 0.3362], ["C", "8j", 0.098, 0.0662, 0.3362], ["Br", "4h", 0, 0.4145, 0.5], ["Br", "4i", 0.2668, 0, 0.9093], ["Br", "8j", 0.2346, 0.3444, 0.0455]], "relaxed_in": "r²SCAN+rVV10", "starting_structure": "a measured one from the Crystallography Open Database"}, "values": {"mean_charges_e": {"N": -1.35, "H": 0.17, "Pb": 1.2, "C": 0.21, "Br": -0.67}, "charges_of_unlike_sites_e": {"H1": 0.09, "H2": 0.12, "H3": 0.11, "H4": 0.11, "H5": 0.51, "H6": 0.09, "C1": 0.0, "C2": 0.62, "C3": 0.47, "C4": 0.01, "C5": -0.03}, "mean_basin_volumes_Å3": {"N": 13.0, "H": 5.5, "Pb": 25.2, "C": 10.0, "Br": 40.5}}, "ground_state": {"method": "r²SCAN+rVV10", "program": "our DFT code", "energy_above_hull_meV_per_atom": 160, "magnetic_order": "none"}, "notes_on_the_results": {"notes": ["The remaining notes are on the crystal's structure and ground state.", "Spin–orbit coupling narrows the gap in r²SCAN+rVV10 little, if at all. In our tests on such compounds of Pb, Bi or Po, that gap was typically 20 to 30% narrower than HSE06's, which may itself be too wide."]}, "run_times": {"this_property": ["Our DFT code, r²SCAN+rVV10 single point with Bader charges (58 atoms, 48 k-points): 36 s on 16 vCPUs (AMD EPYC)."]}}